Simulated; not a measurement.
{"formula": "HoPS4", "space_group": "I4_1/acd", "property": "effective masses", "method": {"name": "r²SCAN without spin–orbit coupling or phonons, as the bare bands' conductivity masses, averaged over each edge's carriers at 300 K", "program": "Our DFT code and BoltzTraP2 26.3.1", "known_error": "We have no test with 4f electrons in the core, and in our tests against HSE06 with spin–orbit coupling, r²SCAN's mean masses were 8% off for the electrons of 12 semiconductors and 13% off for the holes of nine, which were mostly too light."}, "notes": ["A carrier's mass is the harmonic mean over directions.", "The distance to the next band is the least at one k-point, among the states within 0.1 eV of the edge.", "Real 4f levels, which are left out, can lie within the gap, and then take the place of a band edge.", "Spin–orbit coupling splits a degenerate valence top, and can make the holes' density-of-states mass lighter.", "Coordinates of k are in the reciprocal axes of the conventional cell.", "The remaining notes are on the crystal's structure and ground state.", "A real form can lie above another if it is made at high pressure or temperature. DFT can also misrank two forms, as r²SCAN puts rutile above anatase, and hcp Co above bcc.", "Ho is calculated as trivalent, with its 4f electrons held in the core, so their moment and levels are left out. Its PAW file is pslibrary's, regenerated with an added f projector that was set by agreement with VASP.", "The gap in r²SCAN is usually too narrow, but the 4f levels that are left out, above all Pr's and Tb's, can really lie inside a wide gap, and make the real one narrower still."], "values": {"electron_mass_mₑ": 1.7, "electron_masses_by_direction_mₑ": {"in the ab plane": 1.8, "along c": 1.4}, "electron_density_of_states_mass_mₑ": 3.7, "effective_density_of_conduction_states_at_300_K_per_cm3": 1.8e+20, "conduction_bottom_at": "near k = (0.27, 0.07, 1)", "distance_to_the_next_conduction_band_eV": 0.0, "hole_mass_mₑ": 1.5, "hole_masses_by_direction_mₑ": {"in the ab plane": 2.1, "along c": 0.98}, "hole_density_of_states_mass_mₑ": 2.3, "effective_density_of_valence_states_at_300_K_per_cm3": 8.8e+19, "valence_top_at": "zone-boundary point k = (0, 0, 1)", "distance_to_the_next_valence_band_eV": 0.0}, "structure": {"origin_choice": 2, "cell": {"a": 10.696, "c": 19.002}, "sites": [["Ho", "8a", 0, 0.25, 0.375], ["Ho", "8b", 0, 0.25, 0.125], ["P", "16e", 0.0375, 0, 0.25], ["S", "32g", 0.066, 0.0046, 0.8397], ["S", "32g", 0.0872, 0.1136, 0.0036]], "relaxed_in": "r²SCAN", "starting_structure": "a calculated one from the Materials Project"}, "ground_state": {"method": "r²SCAN", "program": "our DFT code", "energy_above_hull_meV_per_atom": 6, "magnetic_order_without_4f_moments": "none"}, "notes_on_the_results": {"notes": ["Two bands meet at the valence top, to within 5 meV.", "The remaining notes are on the crystal's structure and ground state.", "The crystal lies 6 meV per atom above another structure of this formula, one built by analogy with a form of LuPS₄, in space group P2_1/c."]}, "run_times": {"this_property": ["Our DFT code, r²SCAN single point with band energies, 7 runs (48 atoms, 16 k-points): from 10 s (bands at 1 k-point) to 4.2 min (bands at 320 k-points) on 16 vCPUs (AMD EPYC), summing to 11 min.", "BoltzTraP2, band interpolation and Boltzmann transport (48 atoms, 14 bands, 371 irreducible k-points): 7 s on 4 vCPUs (AMD EPYC).", "Together these used 3.0 vCPU-hours."]}}